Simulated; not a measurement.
{"formula": "CrSi4O10", "space_group": "P-1", "property": "magnetic ordering temperature, exchange couplings and magnons", "method": {"name": "r²SCAN+U (U = 1 eV on Cr) fit to collinear orders' energies, with a classical Monte Carlo", "program": "The DFT code and UppASD 6.0.2", "known_error": "On oxides and fluorides with a U it was mostly too low, and came within a quarter of the measured ordering temperature for 7 of 9 in our first test but only 1 of 11 in a second, where it gave 0.1 to 2 times the measured one, and it was far too high for a ferromagnetic iodide."}, "notes": ["These values belong to the calculated collinear order, which may well not be the real one, and another order would have others.", "The couplings are from the energies of collinear orders, with the relaxed crystal held. 17 runs were made, in cells of up to 60 atoms. The k-meshes have 12 to 36 points.", "The Curie–Weiss temperature is much rougher than an ordering temperature, and can have the wrong sign where couplings compete.", "A coupling's neighbours are the number of such pairs that an atom of its first site has, on average.", "With the same couplings, quantum spins S would have mean-field and Curie–Weiss temperatures (S + 1)/S times as large as these classical ones.", "With a U the couplings and magnons may still be too strong. Classical spins order too low, which can hide that in the temperature.", "The remaining notes are on the crystal's structure and ground state.", "In our tests on oxides, the gap in r²SCAN with a U missed measured ones by 0.5 eV on average, and was about as often too wide as too narrow.", "r²SCAN+U can choose the wrong magnetic order, or give one to a crystal that really has none."], "caution": "The crystal's structure or ground state is in some doubt; see the notes after the results.", "structure": {"cell": {"a": 7.128, "b": 8.086, "c": 9.506, "alpha": 109, "beta": 102.49, "gamma": 108.19}, "sites": [["Cr", "2i", 0.2195, 0.1769, 0.0865], ["Si", "2i", 0.0985, 0.8992, 0.2626], ["Si", "2i", 0.2709, 0.6012, 0.2513], ["Si", "2i", 0.3318, 0.1193, 0.7721], ["Si", "2i", 0.4737, 0.7993, 0.611], ["O", "2i", 0.1039, 0.1103, 0.6862], ["O", "2i", 0.0684, 0.9657, 0.1141], ["O", "2i", 0.1059, 0.6919, 0.2055], ["O", "2i", 0.1519, 0.3742, 0.1316], ["O", "2i", 0.3456, 0.9206, 0.6803], ["O", "2i", 0.3235, 0.6351, 0.4352], ["O", "2i", 0.3189, 0.0551, 0.4036], ["O", "2i", 0.3591, 0.1516, 0.9559], ["O", "2i", 0.5157, 0.3003, 0.7782], ["O", "2i", 0.5549, 0.7129, 0.7291]], "relaxed_in": "r²SCAN+U (U = 1 eV on Cr)", "starting_structure": "a calculated one from the Materials Project"}, "values": {"curie_temperature_K": null, "mean_field_temperature_K": null, "curie_weiss_temperature_K": 29, "model_keeps_the_order": true, "magnon_bandwidth_meV": null, "mean_spins_with_what_they_induce_μB": {"Cr": 2.0}, "chief_couplings": [{"pair": "Cr–Cr", "distance_Å": 3.13, "neighbours": 1, "J_meV": 7.51}, {"pair": "Cr–Cr", "distance_Å": 6.43, "neighbours": 1, "J_meV": 0.05}, {"pair": "Cr–Cr", "distance_Å": 7.31, "neighbours": 1, "J_meV": 0.03}]}, "ground_state": {"method": "r²SCAN+U", "program": "dft", "energy_above_hull_meV_per_atom": 95, "magnetic_order": "ferromagnetic", "kind_of_order_is_decided_in_this_method": false}, "notes_on_the_results": {"notes": ["They are fitted to E = −Σ J e·e over pairs of unit vectors, so a positive J favours parallel spins. There are 6 couplings, out to 7.3 Å, which take in those of longer bonds. Of the couplings, 3 are too small to tell from none, and taken as none. The fit misses the energies by 0.02 meV per spin, where those energies span 7.6 meV per spin.", "All of one atom's couplings add up to: Cr +7.58 meV.", "In the model this order is stable against every small turn, so no spiral, canting or other order lies lower.", "In a classical Monte Carlo (UppASD) it is disordered even at a twenty-fifth of the 29 K of mean field, so no ordering temperature or magnons are given. Its couplings of over a twentieth of the strongest join the spins only into small groups.", "The remaining notes are on the crystal's structure and ground state.", "The crystal's relaxation moved far from the starting structure.", "The magnetic order is undecided, since the lowest states are too close to rank with confidence."]}, "run_times": {"this_property": ["r²SCAN+U single point, 17 runs (spin-polarised): from 14 s to 53 s (both of those: 60 atoms, 12 k-points) on 16 vCPUs, summing to 8.9 min.", "UppASD, classical Heisenberg Monte Carlo temperature scan with the model's ground state and spin waves (2 spins and 3 couplings per cell, supercells of some thousands of spins): 9 s on 16 vCPUs (AMD EPYC).", "Together these used 2.4 vCPU-hours."]}}